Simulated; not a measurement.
{"formula": "NdNiGe2", "space_group": "Cmcm", "property": "relaxed structure and formation energy", "method": {"name": "r²SCAN", "program": "our DFT code", "known_error": "On compounds of trivalent lanthanides with 4f in the core in our tests, it missed measured volumes by 1.5% and five formation enthalpies by 0.1 eV per atom on average. Its competing phases and elements may have used one too. Put on one zero, their energies agreed within 0.13 meV per atom in nine of ten, but about one magnetic run in fifty ended in another state."}, "notes": ["A learned potential took the relaxation's first steps, and DFT finished it. No distortion of lower symmetry was looked for, except any that an order of spins or orbitals brings, so the crystal may be unstable against one.", "The hull is built from a list of measured and predicted phases of these elements, in the same method. Most of those were relaxed by a learned potential and then loosely by DFT, which in a few left the potential's cell as it was.", "The states at the Fermi level are averaged over about 0.1 eV.", "A label such as Ge1 counts that element's sites, in the structure's order.", "The formation energy is relative to double hcp Nd, ferromagnetic fcc Ni and diamond Ge.", "Nd is calculated as trivalent, with its 4f electrons held in the core, so their moment and levels are left out. Its PAW file is pslibrary's, regenerated with an added f projector that was set by agreement with VASP.", "Holding 4f in the core leaves false steps in formation energy from one lanthanide to the next. The energy above the hull mostly cancels these steps. A frozen 4f shell overstates the lanthanides' contraction. In our r²SCAN tests against measured cells, insulators' volumes were typically 2% too large with Pr or Nd and 1 to 2% too small with Dy to Tm, against 0.5% too large with Y, La or Lu."], "structure": {"cell": {"a": 4.234, "b": 16.687, "c": 4.197}, "sites": [["Nd", "4c", 0, 0.1084, 0.25], ["Ni", "4c", 0, 0.3178, 0.25], ["Ge", "4c", 0, 0.4571, 0.25], ["Ge", "4c", 0, 0.7496, 0.25]], "relaxed_in": "r²SCAN", "before_relaxation": {"source": "a calculated one from the Materials Project", "space_group": "Cmcm", "cell": {"a": 4.246, "b": 16.666, "c": 4.189}, "sites": [["Nd", "4c", 0, 0.1083, 0.25], ["Ni", "4c", 0, 0.3176, 0.25], ["Ge", "4c", 0, 0.4569, 0.25], ["Ge", "4c", 0, 0.7497, 0.25]]}}, "values": {"formation_energy_eV_per_atom": -0.788, "energy_above_hull_meV_per_atom": 0, "band_gap_eV": 0.0, "states_at_fermi_level_per_eV_per_atom": 0.42, "unenhanced_sommerfeld_coefficient_mJ_per_K2_per_mol_of_atoms": 0.99, "density_g_per_cm3": 7.8, "volume_Å3_per_atom": 18.54, "magnetic_order_without_4f_moments": "none", "dimensions_of_bonding": 3, "is_polar": false, "nearest_neighbours_Å": {"Ni–Ge": 2.32, "Nd–Ge": 3.16}, "neighbours": {"Nd": "10 Ge (2 at 3.16, 6 at 3.17 and 2 at 3.30 Å) and 4 Ni at 3.23 Å", "Ni": "5 Ge (1 at 2.32, 2 at 2.38 and 2 at 2.40 Å) and 4 Nd at 3.23 Å", "Ge1": "1 Ni at 2.32 Å, 2 Ge at 2.54 Å and 6 Nd (4 at 3.17 and 2 at 3.30 Å)", "Ge2": "4 Ni (2 at 2.38 and 2 at 2.40 Å), 4 Ge at 2.98 Å and 4 Nd (2 at 3.16 and 2 at 3.17 Å)"}, "shortest_distances_of_other_pairs_Å": {"Ni–Ni": 3.74}, "lowest_mixture_of_other_formulas": [{"formula": "Nd4Ni3Ge8", "space_group": "Pmm2", "share_of_atoms": 0.75, "formation_energy_eV_per_atom": -0.767, "structure_is_by_analogy": true}, {"formula": "NdNi2Ge2", "space_group": "I4/mmm", "share_of_atoms": 0.25, "formation_energy_eV_per_atom": -0.713, "structure_is_from": "the Materials Project"}], "energy_above_that_mixture_meV_per_atom": -34}, "notes_on_the_results": {"notes": ["Learned potentials relaxed some other structures of this formula and put them higher, and DFT didn't calculate them. The nearest is in space group Immm, and is estimated to lie about 70 meV per atom higher.", "The relaxed crystal is itself among the listed phases, one from the Materials Project, and the Materials Project or the COD lists a sample in its space group.", "No lower state came from starting with parallel or opposed spins."]}, "run_times": {"relaxation_and_ground_state": ["The learned potential PET-OMat, first guess at the structure, which DFT may not use (8 atoms): 8 s on 4 vCPUs (AMD EPYC).", "Our DFT code, r²SCAN single point, 8 runs (8 atoms): from 7 s (280 k-points, light settings) to 27 s (280 k-points, spin-polarised, light settings) on 4 vCPUs (AMD EPYC), summing to 1.9 min.", "Our DFT code, r²SCAN single point, 4 runs (16 atoms, spin-polarised, light settings): from 13 s (140 k-points) to 23 s (144 k-points) on 16 vCPUs (AMD EPYC), summing to 64 s.", "Our DFT code, r²SCAN relaxation, 2 runs (8 atoms, 5 steps): 9 s (280 k-points) and 13 s (576 k-points) on 16 vCPUs (AMD EPYC).", "Our DFT code, r²SCAN single point with band energies (8 atoms, 320 k-points, bands at 258 k-points): 11 s on 16 vCPUs (AMD EPYC).", "Together these used 34 vCPU-minutes."]}}